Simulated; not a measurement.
{"formula": "EuOsSi", "space_group": "P4/nmm", "property": "magnetic ground state among collinear orders", "method": {"name": "r²SCAN", "program": "dft", "known_error": "On compounds whose moments are Eu's in our tests, it told rightly whether a magnet has a net moment or is an antiferromagnet in 40 of 65, gave a net moment to 25 of the 51 antiferromagnets, and gave moments to all 6 that have no magnetic order. Its competing phases and elements may have used any of our builds. Put on one zero, their energies agreed within 0.13 meV per atom in nine of ten, but about one magnetic run in fifty ended in another state."}, "notes": ["The moments are spins alone, and a site's is that within a sphere whose radius is about 0.4 of its atom's shortest bond.", "The values with spin–orbit coupling rest on a further run, with no atom moved and the spins started along c. All the others leave it out.", "The polarisation is averaged over about 0.1 eV.", "Eu's filled 4f levels lie too high, and can add states of one spin at the Fermi level, so the polarisation may be far too large.", "r²SCAN puts Eu's filled 4f levels too high, which narrows the gap of a compound of divalent Eu or closes it, and its volume can be 5% too small.", "r²SCAN can choose the wrong magnetic order in a metal."], "caution": "Some of these results are doubtful; see the notes after them.", "structure": {"origin_choice": 2, "cell": {"a": 4.237, "c": 7.018}, "sites": [["Eu", "2c", 0.25, 0.25, 0.3263], ["Os", "2a", 0.75, 0.25, 0], ["Si", "2c", 0.25, 0.25, 0.8354]], "relaxed_in": "r²SCAN", "starting_structure": "a calculated one, made by putting other elements into a structure from the Materials Project or the Crystallography Open Database and relaxing it with the learned potential PET-OMat"}, "values": {"magnetic_order": "ferromagnetic", "kind_of_order_is_decided_in_this_method": true, "net_moment_μB_per_formula_unit": 7.08, "magnetisation_T": 1.31, "site_moments_μB": {"Eu": 6.81, "Os": -0.1}, "spin_polarisation_at_fermi_level_percent": 55, "with_spin_orbit": {"sizes_of_spin_moments_μB": {"Eu": 6.77}, "net_spin_moment_μB_per_formula_unit": 7.07}, "without_it_on_the_same_k_points": {"sizes_of_spin_moments_μB": {"Eu": 6.81}, "net_spin_moment_μB_per_formula_unit": 7.08}, "list_of_orders": [{"order": "parallel spins", "energy_meV_per_magnetic_atom": 0}, {"order": "spins opposed in none of the Eu–Eu pairs at 3.86 Å, all at 5.47 Å and all at 7.02 Å", "energy_meV_per_magnetic_atom": 46}, {"order": "spins opposed in 1/4 of the Eu–Eu pairs at 3.86 Å, 1/4 at 5.47 Å and none at 7.02 Å", "energy_meV_per_magnetic_atom": 48}, {"order": "spins opposed in half of the Eu–Eu pairs at 3.86 Å, half at 5.47 Å and none at 7.02 Å", "energy_meV_per_magnetic_atom": 52}, {"order": "spins opposed in all of the Eu–Eu pairs at 3.86 Å, none at 5.47 Å and all at 7.02 Å", "energy_meV_per_magnetic_atom": 61}]}, "ground_state": {"method": "r²SCAN", "program": "dft", "energy_above_hull_meV_per_atom": 0}, "notes_on_the_results": {"notes": ["By their coarse meshes of k-points, the list's energies can be several meV off.", "This is the lowest state found from nine collinear starts. The list's distances and energies, per Eu, are from rougher runs with fewer k-points, on the structure relaxed from parallel spins. With the two compared states relaxed and with the full k-points, the best other state lies 43 meV per Eu higher. The list leaves out further states, from +61 up."]}}